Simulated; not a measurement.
{"formula": "Ni2ScTe3", "space_group": "P2_1/m", "property": "magnetic ground state among collinear orders", "method": {"name": "r²SCAN+rVV10", "program": "dft", "known_error": "On metals of V to Ni other than oxides and halides in our tests, it told rightly whether a magnet has a net moment or is an antiferromagnet in 82 of 96, made strong magnets' net moments 14% too large on average, and gave moments to 13 of 22 that have no magnetic order. Its competing phases and elements may have used any of our builds. Put on one zero, their energies agreed within 0.13 meV per atom in nine of ten, but about one magnetic run in fifty ended in another state."}, "notes": ["The moments are spins alone, and a site's is that within a sphere whose radius is about 0.4 of its atom's shortest bond.", "A label such as Ni1 counts that element's sites, in the structure's order.", "The values with spin–orbit coupling rest on a further run, with no atom moved and the spins started along c. All the others leave it out.", "Plain r²SCAN's moments in the antiferromagnetic metals that we tested were about right where the measured ones are large, but 1 to 2 μB too high where those are about 2 μB or less. Plain r²SCAN also gives moments, small or large, to many metals that have no magnetic order."], "caution": "Some of these results are doubtful; see the notes after them.", "structure": {"cell": {"a": 7.209, "b": 3.972, "c": 10.261, "beta": 102.54}, "sites": [["Ni", "2e", 0.0402, 0.25, 0.4259], ["Ni", "2e", 0.5827, 0.25, 0.0873], ["Sc", "2e", 0.2067, 0.25, 0.6929], ["Te", "2e", 0.5901, 0.25, 0.8448], ["Te", "2e", 0.7416, 0.25, 0.5214], ["Te", "2e", 0.9481, 0.25, 0.1659]], "relaxed_in": "r²SCAN+rVV10", "starting_structure": "a calculated one from the Alexandria database"}, "values": {"magnetic_order": "antiferromagnetic", "kind_of_order_is_decided_in_this_method": true, "net_moment_μB_per_formula_unit": 0.0, "site_moments_μB": {"Ni1": [0.43, -0.43], "Ni2": [0.64, -0.64], "Sc": [0.03, -0.03], "Te1": [0.07, -0.07], "Te2": [0.05, -0.05], "Te3": [0.04, -0.04]}, "with_spin_orbit": {"sizes_of_spin_moments_μB": {"Ni": {"from": 0.44, "to": 0.64}}}, "without_it_on_the_same_k_points": {"sizes_of_spin_moments_μB": {"Ni": {"from": 0.46, "to": 0.66}}}, "list_of_orders": [{"order": "the ground state's order (spins opposed in none of the Ni1–Ni1 pairs at 2.64 Å, none of the Ni1–Ni2 pairs at 4.22 Å, none at 5.80 Å, all at 5.85 Å, all of the Ni1–Ni1 pairs at 6.87 Å and all of the Ni2–Ni2 pairs at 7.03 Å)", "energy_meV_per_magnetic_atom": -6.3}, {"order": "spins opposed in none of the Ni1–Ni1 pairs at 2.64 Å, all of the Ni1–Ni2 pairs at 4.22 Å, all at 5.80 Å, none at 5.85 Å, all of the Ni1–Ni1 pairs at 6.87 Å and all of the Ni2–Ni2 pairs at 7.03 Å", "energy_meV_per_magnetic_atom": -4.3}, {"order": "spins opposed in none of the Ni1–Ni1 pairs at 2.64 Å, all of the Ni1–Ni2 pairs at 4.22 Å, all at 5.80 Å, all at 5.85 Å, none of the Ni1–Ni1 pairs at 6.87 Å and none of the Ni2–Ni2 pairs at 7.03 Å", "energy_meV_per_magnetic_atom": 0}]}, "ground_state": {"method": "r²SCAN+rVV10", "program": "dft", "energy_above_hull_meV_per_atom": 100}, "notes_on_the_results": {"notes": ["By their coarse meshes of k-points, the list's energies can be several meV off.", "Spins are parallel out to 5.51 Å, and opposed in all of the Ni1–Ni2 pairs at 5.77 Å and in none at 5.81 Å.", "This is the lowest state found from 27 collinear starts. The list's distances and energies, per Ni, are from rougher runs with fewer k-points, on the structure relaxed from parallel spins. With the two compared states relaxed and with the full k-points, this state lies 7.8 meV per Ni below the state that parallel spins led to. Some spins of a parallel start turned over by themselves, so there is no relaxed parallel state to compare with. The list leaves out further states, from +1.3 up."]}}